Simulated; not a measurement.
{"formula": "MgNb2Ir3Sb3", "space_group": "Cc", "property": "effective masses", "method": {"name": "r²SCAN without spin–orbit coupling or phonons, as the bare bands' conductivity masses, averaged over each edge's carriers at 300 K", "program": "The DFT code and BoltzTraP2 26.3.1", "known_error": "In our tests against HSE06 with spin–orbit coupling, r²SCAN's mean masses were 8% off for the electrons of 12 semiconductors and 13% off for the holes of nine, which were mostly too light."}, "notes": ["A carrier's mass is the harmonic mean over directions.", "The distance to the next band is the least at one k-point, among the states within 0.1 eV of the edge.", "Spin–orbit coupling on its heavy atoms can change the masses markedly.", "Coordinates of k are in the reciprocal axes of the conventional cell."], "caution": "The crystal's structure or ground state is in some doubt; see the notes after the results.", "values": {"electron_mass_mₑ": 0.61, "electron_masses_by_direction_mₑ": {"along b": 0.5, "at 13° from [101]": 0.56, "at 13° from [10−1]": 0.85}, "electron_density_of_states_mass_mₑ": 0.59, "effective_density_of_conduction_states_at_300_K_per_cm3": 1.1e+19, "conduction_bottom_at": "zone-boundary point k = (0, 1, 0)", "distance_to_the_next_conduction_band_eV": 0.68, "hole_mass_mₑ": 1.9, "hole_masses_by_direction_mₑ": {"at 8° from the normal to the ab plane": 0.79, "at 8° from a": 4.8, "along b": 7.4}, "hole_density_of_states_mass_mₑ": 4.9, "effective_density_of_valence_states_at_300_K_per_cm3": 2.7e+20, "valence_top_at": "near k = (0.59, 0.18, −0.05)", "distance_to_the_next_valence_band_eV": 0.09}, "structure": {"cell": {"a": 7.61, "b": 13.176, "c": 7.618, "beta": 109.52}, "sites": [["Mg", "4a", 0, 0.0856, 0], ["Nb", "4a", 0.0024, 0.2514, 0.505], ["Nb", "4a", 0.0046, 0.4169, 0.005], ["Ir", "4a", 0.3649, 0.407, 0.1148], ["Ir", "4a", 0.3722, 0.2408, 0.6367], ["Ir", "4a", 0.3953, 0.0833, 0.1361], ["Sb", "4a", 0.2417, 0.0776, 0.7562], ["Sb", "4a", 0.2506, 0.247, 0.2576], ["Sb", "4a", 0.2654, 0.4198, 0.7484]], "relaxed_in": "r²SCAN", "starting_structure": "a calculated one from the Open Quantum Materials Database"}, "ground_state": {"method": "r²SCAN", "program": "dft", "energy_above_hull_meV_per_atom": 0, "magnetic_order": "none"}, "notes_on_the_results": {"notes": ["The remaining notes are on the crystal's structure and ground state.", "Without spin–orbit coupling, a narrow gap in r²SCAN of a compound of Sb, Te, Hg or Tl can be too wide as well as too narrow."]}, "run_times": {"this_property": ["r²SCAN single point with band energies, 5 runs (18 atoms, 4×4×4 k-mesh): from 21 s (bands at 52 k-points) to 1.7 min (bands at 320 k-points) on 16 vCPUs (AMD EPYC), summing to 6.3 min.", "r²SCAN single point with band energies (18 atoms, 4×4×4 k-mesh, bands at 1 k-point): 26 s on 4 vCPUs (AMD EPYC).", "BoltzTraP2, band interpolation and Boltzmann transport (18 atoms, 5 bands, 559 irreducible k-points): 5 s on 4 vCPUs (AMD EPYC).", "Together these used 1.7 vCPU-hours."]}}